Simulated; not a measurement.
{"formula": "SrLaMnWO6", "space_group": "I-4", "property": "lattice thermal conductivity", "of": {"temperature_K": 300}, "method": {"name": "harmonic phonons by finite displacements in r²SCAN+U", "program": "Our DFT code for the forces and phonopy 4.13 for the interpolation, with our own scripts for the force constants and sums", "known_error": "In our tests of r²SCAN, 11 of 136 crystals with a measured structure had an imaginary mode, and in 7 crystals whose lowest mode was at 20i to 73i cm⁻¹, VASP's lay within 9 cm⁻¹ of it."}, "notes": ["The values leave out spin–orbit coupling.", "The remaining notes are on the crystal's structure and ground state.", "The gap in r²SCAN+U may be too narrow, but a U on Mo or W can also open a gap in a crystal that is really a metal.", "The magnetic orders were compared without spin–orbit coupling, which is strong on W, and can change which is lowest.", "r²SCAN+U can choose the wrong magnetic order, or give one to a crystal that really has none."], "caution": "Some of these results are doubtful; see the notes after them.", "values": {"conductivity_W_per_m_K": null}, "structure": {"cell": {"a": 5.733, "c": 8.002}, "sites": [["Sr", "2a", 0, 0, 0], ["La", "2b", 0, 0, 0.5], ["Mn", "2c", 0, 0.5, 0.25], ["W", "2d", 0, 0.5, 0.75], ["O", "4f", 0, 0.5, 0.5123], ["O", "8g", 0.1792, 0.1978, 0.7379]], "relaxed_in": "r²SCAN+U (U = 1.7 eV on Mn and 3 eV on W)", "starting_structure": "a calculated one from the Materials Project"}, "ground_state": {"method": "r²SCAN+U", "program": "our DFT code", "energy_above_hull_meV_per_atom": 47, "magnetic_order": "antiferromagnetic"}, "notes_on_the_results": {"notes": ["No conductivity was calculated, since the Boltzmann equation needs every phonon to be real.", "There are imaginary modes at 3 of the 4 wavevectors that were calculated. The lowest calculated mode is 115i cm⁻¹ at Γ. It has 91% of its kinetic energy on O. O moves furthest. So the crystal would distort at 0 K, unless zero-point motion prevents it. Heat can make such a structure stable, which harmonic phonons can't show.", "The remaining notes are on the crystal's structure and ground state.", "The lowest calculated mixture of competing phases rests on the fitted energy of W, with which that metal's compounds are usually off by 0.1 eV for each of its atoms, and seldom by over 0.3. Alloys and other metal-rich compounds of W are left out in r²SCAN+U, and one of them might lower the mixture."]}, "run_times": {"this_property": ["Our DFT code, r²SCAN+U single point, 75 runs (spin-polarised): from 16 s (20 atoms, 108 k-points) to 2.0 min (40 atoms, 54 k-points) on 16 vCPUs, summing to 68 min.", "Our DFT code, PBEsol+U single point, 5 runs (20 atoms, spin-polarised): from 12 s (36 k-points, light settings) to 34 s (150 k-points) on 4 vCPUs (AMD EPYC), summing to 1.7 min.", "Our DFT code, PBEsol+U search for the lowest filling of the orbitals, 2 runs (20 atoms, 18 k-points, spin-polarised, light settings): 9 s to 1.9 min each on 4 vCPUs (AMD EPYC).", "Our DFT code, PBEsol+U relaxation (20 atoms, 36 k-points, spin-polarised, 6 steps): 13 s on 16 vCPUs (AMD EPYC).", "Our DFT code, PBEsol+U single point with band energies, 2 runs (20 atoms, 150 k-points, spin-polarised): 18 s (bands at 28 k-points) and 24 s (bands at 53 k-points) on 16 vCPUs (AMD EPYC).", "Our DFT code, PBEsol+U DFPT permittivity and Born charges with their ground state (20 atoms, 64 k-points, further k-points of its own for the field's response, spin-polarised): 26 s on 16 vCPUs (AMD EPYC).", "phonopy, phonon spectrum and thermal properties from given force constants (10 atoms): 5 s on 4 vCPUs (AMD EPYC).", "phonopy, phonon density of states from given force constants (10 atoms): 3 s on 4 vCPUs (AMD EPYC).", "Together these used 19 vCPU-hours."]}}